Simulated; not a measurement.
{"material": "Au(111) on NbC(001) (rock salt structure)", "family": "metal films on conducting carbides and nitrides", "design": {"metal": "Au(111)", "substrate": "NbC(001)"}, "interface": "Au(111) on NbC(001) (rock salt structure)", "metal_structure": "fcc", "model": "A clean film on a clean face, at 0 K. It is strained to a common cell with at least six of its atoms to a layer, and never to a smaller one or a multiple of that, even where the two lattices match, so it usually meets the face at many different sites. The work of adhesion is the work to part them, or twice the metal's surface energy if that is less. The contact angle follows from it by the Young–Dupré equation.", "method": "r²SCAN+rVV10 with PAW at 450 eV, in the DFT code. The learned potential PET-MAD searched for the face's reconstruction and the film's placing, and DFT relaxed the lowest that it found, with the ceramic's lower half held and the film's outer layers rigid. There is no dipole correction. Each material's crystal and surface energy, and an insulator's band edges, were calculated once beforehand, and aren't among this design's timed runs.", "check_against_measurements": {"summary": "The work of adhesion was compared with published wetting, mostly read at second hand (Samsonov 1980, Xiao 1996, Nicholas 1998, Frage 2002, and others). Nearly all is of liquid drops, whose works were divided by 0.78, the median ratio of the liquids' measured tensions to the calculated surface energies. Only six pairs on these crystals were scored, too few for a verdict. Changes between Ag, Cu, Co and Ni on TiN were 0.89 J/m² off, against 1.68 for predicting none. The one change of substrate was 2.7 J/m² off, against a single doubtful angle for Co on ZrN, so the least change is supported only for a change of metal. On TiN and TiC, Ag, Cu, Co and Sn came out 0.5 to 1.2 J/m² too high. Pairs that reacted in the laboratory or were disputed were left out, though some are allowed here, such as Co on TiC. The angle was not scored, and the height is unchecked. Those six are all on the rock salt structure. Two that were found later, Cu on Mo₂C and Ag on Ti₂SnC, were missed by 0.1 and 0.2 J/m². The second was calculated to wet fully, so its value is just twice silver's surface energy. The other structures are unchecked, as are films of Sb, Bi and compounds.", "properties": {"work of adhesion": {"bar": "missed, with an error in a change of 1.30 J/m² where at most 0.45 was allowed, on 4 independent changes where 8 were needed", "least_change_taken_as_resolved": "1.5 J/m²"}}}, "known_limit": "The work to part is the strained film's, while the metal's surface energy is the unstrained one. The contact angle, the cap on the work of adhesion and any interface energy therefore mix the two, and may be biased where the strain changes the film's area by over 5%, as it does in this cell. The size of that bias wasn't calculated.", "work_of_adhesion_J_per_m2": 1.7, "work_to_part_J_per_m2": 1.7, "work_to_part_before_sides_relax_J_per_m2": 1.94, "work_to_part_by_PET_MAD_J_per_m2": 0.78, "given_back_as_sides_relax_J_per_m2": {"film": 0.08, "ceramic": 0.17}, "contact_angle_degrees": 67, "metal_surface_energy_J_per_m2": 1.22, "ceramic_surface_energy_mean_of_both_faces_J_per_m2": 1.97, "first_layer_above_highest_ceramic_atom_angstrom": 2.68, "first_layer_to_nearest_ceramic_atom": {"Au–Nb": {"least_angstrom": 2.95, "mean_angstrom": 3.04, "film_atoms": 15, "film_atoms_near_the_least": 15, "near_means_within_angstrom": 0.35}, "Au–C": {"least_angstrom": 2.25, "mean_angstrom": 2.98, "film_atoms": 15, "film_atoms_near_the_least": 2, "near_means_within_angstrom": 0.35}}, "in_the_top_angstrom_of_a_cell_of_the_bare_face": "1 C and 1 Nb", "area_angstrom2": 100.1, "film_principal_strains": [-0.0238, -0.0606], "angle_as_laid_between_film_shortest_in_plane_bond_and_face_shortest_repeat_degrees": 4.4, "k_mesh": [3, 3, 1], "structure_relaxed_by_PET_MAD": {"cell_angstrom": [[3.165, 9.494, 0.0], [-9.494, 3.165, 0.0], [0.0, 0.0, 28.09]], "elements": ["Nb", "Nb", "Nb", "Nb", "Nb", "Nb", "Nb", "Nb", "Nb", "Nb", "C", "C", "C", "C", "C", "C", "C", "C", "C", "C", "Nb", "Nb", "Nb", "Nb", "Nb", "Nb", "Nb", "Nb", "Nb", "Nb", "C", "C", "C", "C", "C", "C", "C", "C", "C", "C", "Nb", "Nb", "Nb", "Nb", "Nb", "Nb", "Nb", "Nb", "Nb", "Nb", "C", "C", "C", "C", "C", "C", "C", "C", "C", "C", "Nb", "Nb", "Nb", "Nb", "Nb", "Nb", "Nb", "Nb", "Nb", "Nb", "C", "C", "C", "C", "C", "C", "C", "C", "C", "C", "Au", "Au", "Au", "Au", "Au", "Au", "Au", "Au", "Au", "Au", "Au", "Au", "Au", "Au", "Au", "Au", "Au", "Au", "Au", "Au", "Au", "Au", "Au", "Au", "Au", "Au", "Au", "Au", "Au", "Au", "Au", "Au", "Au", "Au", "Au", "Au", "Au", "Au", "Au", "Au", "Au", "Au", "Au", "Au", "Au", "Au", "Au", "Au", "Au", "Au", "Au", "Au", "Au", "Au", "Au", "Au", "Au", "Au", "Au", "Au"], "positions_angstrom": [[-4.747, 4.746, 5.676], [-4.747, 7.911, 5.676], [-4.747, 11.076, 5.676], [-1.583, 4.746, 5.676], [-1.583, 7.911, 5.676], [-1.583, 11.076, 5.676], [-7.912, 4.746, 5.676], [1.582, 4.746, 5.676], [1.582, 7.911, 5.676], [-1.583, 1.582, 5.676], [-6.33, 6.328, 5.5], [-6.33, 9.492, 5.5], [3.164, 9.492, 5.5], [-3.165, 6.328, 5.5], [-3.165, 9.492, 5.5], [-6.33, 3.163, 5.5], [-0.001, 3.163, 5.5], [-0.001, 6.328, 5.5], [-0.001, 9.492, 5.5], [-3.165, 3.163, 5.5], [-6.329, 3.164, 7.774], [-6.329, 6.329, 7.774], [-6.329, 9.494, 7.774], [-3.164, 3.164, 7.774], [-3.164, 6.329, 7.774], [-3.164, 9.494, 7.774], [0.0, 0.0, 7.774], [-0.0, 3.164, 7.774], [-0.0, 6.329, 7.774], [-0.0, 9.494, 7.774], [-4.747, 4.747, 7.774], [-4.747, 7.911, 7.774], [-4.747, 11.076, 7.774], [-1.582, 4.747, 7.774], [-1.582, 7.911, 7.774], [-4.747, 1.582, 7.774], [-7.911, 4.747, 7.774], [1.582, 4.747, 7.774], [1.582, 7.911, 7.774], [-1.582, 1.582, 7.774], [-4.754, 4.756, 9.979], [-4.75, 7.913, 9.982], [-4.748, 11.072, 9.981], [-1.583, 4.753, 10.004], [-1.584, 7.916, 9.985], [-4.754, 1.586, 9.978], [-7.905, 4.738, 9.973], [1.592, 4.746, 9.972], [1.583, 7.905, 9.984], [-1.586, 1.573, 10.003], [-6.331, 6.326, 10.056], [-6.329, 9.489, 10.055], [-0.005, -0.004, 10.052], [-3.163, 6.329, 10.052], [-3.166, 9.494, 10.05], [-6.331, 3.163, 10.054], [-0.006, 3.161, 10.039], [-0.003, 6.323, 10.057], [0.0, 9.494, 10.059], [-3.162, 3.165, 10.046], [-6.344, 3.18, 12.192], [-6.325, 6.312, 12.197], [-6.33, 9.458, 12.194], [-3.209, 3.176, 12.172], [-3.172, 6.37, 12.184], [-3.163, 9.53, 12.186], [-9.494, 3.123, 12.186], [0.038, 3.153, 12.158], [0.015, 6.347, 12.19], [-0.014, 9.479, 12.193], [-4.747, 4.748, 12.276], [-4.747, 7.909, 12.281], [-4.751, 11.071, 12.278], [-1.586, 4.751, 12.235], [-1.582, 7.915, 12.281], [-1.587, 11.08, 12.275], [-7.918, 4.737, 12.27], [-7.911, 7.903, 12.267], [1.578, 7.903, 12.281], [-1.584, 1.573, 12.231], [1.75, 14.08, 14.479], [1.536, 11.28, 14.481], [4.469, 18.082, 15.07], [4.263, 15.343, 15.077], [-0.576, 15.534, 15.135], [-0.752, 12.78, 15.139], [-1.007, 10.042, 15.094], [1.942, 16.79, 15.042], [-2.906, 17.022, 15.044], [-3.088, 14.263, 15.01], [-3.311, 11.53, 15.046], [-0.377, 18.285, 15.078], [4.107, 12.586, 15.009], [-5.64, 13.003, 15.115], [-2.704, 19.763, 15.082], [2.507, 15.365, 17.581], [2.217, 12.662, 17.066], [2.089, 9.952, 17.592], [5.051, 16.676, 17.67], [0.206, 16.879, 17.672], [-0.011, 14.132, 17.688], [-0.226, 11.392, 17.674], [2.734, 18.132, 17.662], [-2.123, 18.358, 17.659], [-2.349, 15.62, 17.653], [-2.561, 12.886, 17.65], [0.41, 19.628, 17.66], [-4.683, 17.09, 17.666], [-4.913, 14.379, 17.677], [-5.08, 11.617, 17.676], [3.368, 16.766, 20.222], [3.157, 14.024, 20.222], [2.946, 11.281, 20.222], [2.735, 8.539, 20.222], [1.047, 18.243, 20.222], [0.836, 15.501, 20.222], [0.625, 12.758, 20.222], [0.414, 10.016, 20.222], [-1.273, 19.72, 20.222], [-1.484, 16.978, 20.222], [-1.695, 14.235, 20.222], [-1.906, 11.492, 20.222], [-3.805, 18.454, 20.222], [-4.016, 15.712, 20.222], [-4.227, 12.969, 20.222], [1.54, 14.094, 22.59], [1.328, 11.352, 22.59], [4.282, 18.103, 22.59], [4.071, 15.36, 22.59], [-0.781, 15.571, 22.59], [-0.992, 12.828, 22.59], [-1.203, 10.086, 22.59], [1.75, 16.837, 22.59], [-3.102, 17.048, 22.59], [-3.313, 14.305, 22.59], [-3.524, 11.563, 22.59], [-0.57, 18.314, 22.59], [3.86, 12.618, 22.59], [-5.844, 13.039, 22.59], [-2.891, 19.79, 22.59]]}, "structure_relaxed_by_DFT": {"cell_angstrom": [[3.165, 9.494, 0.0], [-9.494, 3.165, 0.0], [0.0, 0.0, 28.09]], "elements": ["Nb", "Nb", "Nb", "Nb", "Nb", "Nb", "Nb", "Nb", "Nb", "Nb", "C", "C", "C", "C", "C", "C", "C", "C", "C", "C", "Nb", "Nb", "Nb", "Nb", "Nb", "Nb", "Nb", "Nb", "Nb", "Nb", "C", "C", "C", "C", "C", "C", "C", "C", "C", "C", "Nb", "Nb", "Nb", "Nb", "Nb", "Nb", "Nb", "Nb", "Nb", "Nb", "C", "C", "C", "C", "C", "C", "C", "C", "C", "C", "Nb", "Nb", "Nb", "Nb", "Nb", "Nb", "Nb", "Nb", "Nb", "Nb", "C", "C", "C", "C", "C", "C", "C", "C", "C", "C", "Au", "Au", "Au", "Au", "Au", "Au", "Au", "Au", "Au", "Au", "Au", "Au", "Au", "Au", "Au", "Au", "Au", "Au", "Au", "Au", "Au", "Au", "Au", "Au", "Au", "Au", "Au", "Au", "Au", "Au", "Au", "Au", "Au", "Au", "Au", "Au", "Au", "Au", "Au", "Au", "Au", "Au", "Au", "Au", "Au", "Au", "Au", "Au", "Au", "Au", "Au", "Au", "Au", "Au", "Au", "Au", "Au", "Au", "Au", "Au"], "positions_angstrom": [[-4.747, 4.746, 5.676], [-4.747, 7.911, 5.676], [-4.747, 11.076, 5.676], [-1.583, 4.746, 5.676], [-1.583, 7.911, 5.676], [-1.583, 11.076, 5.676], [-7.912, 4.746, 5.676], [1.582, 4.746, 5.676], [1.582, 7.911, 5.676], [-1.583, 1.582, 5.676], [-6.33, 6.328, 5.5], [-6.33, 9.492, 5.5], [3.164, 9.492, 5.5], [-3.165, 6.328, 5.5], [-3.165, 9.492, 5.5], [-6.33, 3.163, 5.5], [-0.001, 3.163, 5.5], [-0.001, 6.328, 5.5], [-0.001, 9.492, 5.5], [-3.165, 3.163, 5.5], [-6.329, 3.164, 7.774], [-6.329, 6.329, 7.774], [-6.329, 9.494, 7.774], [-3.164, 3.164, 7.774], [-3.164, 6.329, 7.774], [-3.164, 9.494, 7.774], [0.0, 0.0, 7.774], [0.0, 3.164, 7.774], [0.0, 6.329, 7.774], [0.0, 9.494, 7.774], [-4.747, 4.747, 7.774], [-4.747, 7.911, 7.774], [-4.747, 11.076, 7.774], [-1.582, 4.747, 7.774], [-1.582, 7.911, 7.774], [-4.747, 1.582, 7.774], [-7.911, 4.747, 7.774], [1.582, 4.747, 7.774], [1.582, 7.911, 7.774], [-1.582, 1.582, 7.774], [-4.745, 4.748, 9.965], [-4.745, 7.912, 9.97], [-4.751, 11.072, 9.969], [-1.585, 4.755, 9.971], [-1.584, 7.917, 9.968], [-4.746, 1.588, 9.966], [-7.913, 4.745, 9.961], [1.584, 4.742, 9.958], [1.584, 7.909, 9.965], [-1.585, 1.574, 9.972], [-6.326, 6.328, 10.045], [-6.33, 9.49, 10.05], [-0.001, -0.004, 10.05], [-3.166, 6.334, 10.049], [-3.164, 9.498, 10.049], [-6.332, 3.165, 10.045], [-0.008, 3.162, 10.04], [-0.001, 6.33, 10.048], [-0.003, 9.492, 10.053], [-3.161, 3.167, 10.048], [-6.338, 3.176, 12.175], [-6.332, 6.318, 12.176], [-6.331, 9.467, 12.18], [-3.2, 3.179, 12.169], [-3.176, 6.36, 12.176], [-3.169, 9.52, 12.178], [-9.484, 3.133, 12.177], [0.036, 3.153, 12.153], [0.022, 6.333, 12.169], [-0.016, 9.488, 12.177], [-4.75, 4.744, 12.215], [-4.749, 7.909, 12.219], [-4.747, 11.075, 12.215], [-1.586, 4.75, 12.215], [-1.582, 7.91, 12.237], [-1.584, 11.074, 12.216], [-7.912, 4.745, 12.197], [-7.911, 7.915, 12.197], [1.581, 7.914, 12.227], [-1.583, 1.581, 12.214], [1.819, 14.117, 14.458], [1.612, 11.318, 14.453], [4.548, 18.096, 14.873], [4.318, 15.356, 15.008], [-0.477, 15.586, 15.083], [-0.651, 12.827, 15.107], [-0.915, 10.095, 15.033], [2.016, 16.857, 14.827], [-2.831, 17.031, 14.924], [-3.007, 14.292, 14.895], [-3.243, 11.582, 14.965], [-0.298, 18.346, 15.032], [4.159, 12.599, 14.973], [-5.593, 13.012, 15.058], [-2.645, 19.76, 15.001], [2.447, 15.4, 17.429], [2.18, 12.684, 16.998], [2.034, 9.968, 17.478], [4.995, 16.702, 17.545], [0.155, 16.914, 17.573], [-0.06, 14.166, 17.615], [-0.273, 11.422, 17.604], [2.682, 18.152, 17.524], [-2.178, 18.383, 17.543], [-2.405, 15.652, 17.502], [-2.608, 12.924, 17.508], [0.368, 19.665, 17.548], [-4.747, 17.116, 17.579], [-4.97, 14.401, 17.589], [-5.13, 11.64, 17.573], [3.364, 16.738, 20.047], [3.153, 13.995, 20.047], [2.942, 11.252, 20.047], [2.731, 8.51, 20.047], [1.043, 18.214, 20.047], [0.832, 15.472, 20.047], [0.622, 12.729, 20.047], [0.41, 9.987, 20.047], [-1.277, 19.691, 20.047], [-1.488, 16.949, 20.047], [-1.699, 14.206, 20.047], [-1.91, 11.463, 20.047], [-3.809, 18.425, 20.047], [-4.02, 15.683, 20.047], [-4.231, 12.94, 20.047], [1.536, 14.065, 22.414], [1.325, 11.323, 22.414], [4.278, 18.074, 22.414], [4.067, 15.331, 22.414], [-0.785, 15.542, 22.414], [-0.996, 12.8, 22.414], [-1.207, 10.057, 22.414], [1.747, 16.808, 22.414], [-3.106, 17.019, 22.414], [-3.317, 14.276, 22.414], [-3.528, 11.534, 22.414], [-0.574, 18.285, 22.414], [3.856, 12.589, 22.414], [-5.848, 13.01, 22.414], [-2.895, 19.762, 22.414]]}, "run_times": ["search of a film's placings with PET-MAD (140 atoms): 116 s on 16 vCPUs (AMD EPYC).", "r²SCAN+rVV10 relaxation of a slab, 5 runs (60 to 140 atoms): 71 to 1,624 s each on 16 vCPUs (AMD EPYC, Intel Xeon)."]}